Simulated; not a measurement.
{"conductor": "RhSi (MnP type)", "space_group": "Pnma (62)", "shape": "a free-standing (001) film with both faces ending in Si that, as cut, lies 0.93 Å above the next layer, of Rh", "atoms_in_the_bare_cut's_repeat": "Rh12Si12", "nominal_thickness_nm_at_r²SCAN's_lattice": 1.91, "series": ["The (001) films of RhSi (MnP type) with both faces ending in Si that, as cut, lies 0.93 Å above the next layer, of Rh", "Conductors' bare films of about 1.8 nm in thickness"], "about": "The ballistic conductance counts the channels that are open along the current, with the atoms at rest. It's the most that this perfect periodic structure could pass, with ideal contacts, and isn't a resistivity: a real line conducts far less once it's longer than a mean free path, and roughness can scatter its surface's states most.", "method": "Plane-wave PAW DFT in VASP, in r²SCAN, PBEsol, RPBE and PBEsol+SOC, at 450 eV, with the datasets Si and Rh_pv, about 15 Å of vacuum and no dipole correction. The structure is r²SCAN's, and in PBEsol and RPBE it's scaled evenly to that method's own bulk volume, without being relaxed again. PBEsol+SOC adds spin–orbit coupling to PBEsol's converged potential, without further self-consistency. The self-consistent run, which gives the work function, has a Gaussian smearing of 0.06 eV, and k-points that span 60 Å or more. In its fixed potential we took the bands and their slopes at 372 k-points in r²SCAN, on a mesh that is 2 times as fine near the Fermi level. Our own script then continued each level linearly across its cell of that mesh, found the chemical potential at 300 K, and averaged the number of open channels over the electrons' energies. The bulk's values are calculated likewise, along the same direction. The nominal thickness is that of a layer that holds the conductor's atoms at the bulk's mean volume for an atom. The excess energy is at 0 K, over as much of the bulk crystal as its atoms make. 1 fΩ m² is 10⁻¹⁵ Ω m², and one quantum is 77.5 µS.", "structure_found_by": "It's a flat cut through the crystal. It keeps r²SCAN's bulk lattice along its plane, in the shortest repeat. PBEsol relaxed all its atoms, both as cut and from a shaken start with no symmetry. The shaken one ended no lower, to within 8 meV, so r²SCAN then relaxed the other. Longer repeats and other packings weren't searched, so it needn't be the lowest form, and a real film might reconstruct or break up. r²SCAN's relaxation has 0.1 eV of smearing, and k-points that span 40 Å or more. With those it also tried a start with parallel moments and one with mixed signs. No moment of 0.1 μB stayed that lowers the cell by 3 meV, so the final runs start with no spin.", "tests": "Our sums gave free electrons' exact conductance within 1% in one, two and three dimensions, but they can miscount at a node or a small gap, usually upwards, unless the mesh there is very fine. Several metals' bulk conductances are within about 1% of those that a second code, our DFT code, gave by another method, and CoSi's and CuAl2's within 3%. A finer mesh moved most tested bulks' by at most about 1%. In seven films, of Cu, Ru, Mo, NiAl, MoP, CoSi and NbAs, a cutoff of 600 eV, 5 Å more vacuum, denser k-points or a finer mesh for the bands moved r²SCAN's conductance by at most 1.1%, its excess energy by 0.4% and its work function by 0.03 eV (0.7%). ", "lab_check": "The conductance hasn't been checked against measurements. The work functions missed our check, on 24 clean faces of ten elements, in films of 1.5 nm or more, against Derry, Kern and Worth's recommended values (as arXiv:1902.07811 quotes them). On average r²SCAN's were 0.28 eV (5.9%) off, PBEsol's 0.20 eV (4.2%) and RPBE's 0.41 eV (8.7%), mostly too low, where our mark was 5%. Their changes between faces were 38 to 43% off, against a mark of 35%, though about 89% had the right sign.", "results": {"r²SCAN": {"ballistic_conductance_along": {"[010]": {"in_quanta_of_2e2_over_h_per_nm_of_width": 9.88, "per_area_of_the_cross_section_per_fOhm_m2": 0.4, "the_bulk's_per_fOhm_m2": 0.377, "over_the_bulk's": 1.06, "quanta_with_the_chemical_potential_shifted_by_eV": {"-0.2": 8.18, "-0.1": 7.5, "+0.1": 12.3, "+0.2": 14.6}, "conductivity_over_the_bulk's_if_all_states_had_one_lifetime": 0.993}, "[100]": {"in_quanta_of_2e2_over_h_per_nm_of_width": 2.65, "per_area_of_the_cross_section_per_fOhm_m2": 0.107, "the_bulk's_per_fOhm_m2": 0.117, "over_the_bulk's": 0.917, "quanta_with_the_chemical_potential_shifted_by_eV": {"-0.2": 3.44, "-0.1": 2.26, "+0.1": 3.42, "+0.2": 4.63}, "conductivity_over_the_bulk's_if_all_states_had_one_lifetime": 0.832}}, "density_of_states_at_the_chemical_potential_per_eV_and_atom_of_the_conductor": 0.259, "the_bulk's_density_of_states": 0.266, "work_function_eV": 4.8, "excess_energy_eV_per_atom": 0.2, "excess_energy_per_nominal_surface_J_m2": 2.24}, "PBEsol": {"lengths_scaled_by": 0.9957, "ballistic_conductance_along": {"[010]": {"in_quanta_of_2e2_over_h_per_nm_of_width": 9.89, "per_area_of_the_cross_section_per_fOhm_m2": 0.402, "the_bulk's_per_fOhm_m2": 0.382, "over_the_bulk's": 1.05, "quanta_with_the_chemical_potential_shifted_by_eV": {"-0.2": 8.94, "-0.1": 7.35, "+0.1": 12.6, "+0.2": 14.8}, "conductivity_over_the_bulk's_if_all_states_had_one_lifetime": 0.959}, "[100]": {"in_quanta_of_2e2_over_h_per_nm_of_width": 2.84, "per_area_of_the_cross_section_per_fOhm_m2": 0.116, "the_bulk's_per_fOhm_m2": 0.119, "over_the_bulk's": 0.968, "quanta_with_the_chemical_potential_shifted_by_eV": {"-0.2": 3.82, "-0.1": 2.46, "+0.1": 3.73, "+0.2": 4.76}, "conductivity_over_the_bulk's_if_all_states_had_one_lifetime": 0.886}}, "density_of_states_at_the_chemical_potential_per_eV_and_atom_of_the_conductor": 0.289, "the_bulk's_density_of_states": 0.284, "work_function_eV": 4.76, "excess_energy_eV_per_atom": 0.21, "excess_energy_per_nominal_surface_J_m2": 2.37}, "RPBE": {"lengths_scaled_by": 1.0105, "ballistic_conductance_along": {"[010]": {"in_quanta_of_2e2_over_h_per_nm_of_width": 9.82, "per_area_of_the_cross_section_per_fOhm_m2": 0.393, "the_bulk's_per_fOhm_m2": 0.365, "over_the_bulk's": 1.08, "quanta_with_the_chemical_potential_shifted_by_eV": {"-0.2": 8.84, "-0.1": 7.5, "+0.1": 12.6, "+0.2": 14.5}, "conductivity_over_the_bulk's_if_all_states_had_one_lifetime": 1.01}, "[100]": {"in_quanta_of_2e2_over_h_per_nm_of_width": 3.03, "per_area_of_the_cross_section_per_fOhm_m2": 0.121, "the_bulk's_per_fOhm_m2": 0.116, "over_the_bulk's": 1.05, "quanta_with_the_chemical_potential_shifted_by_eV": {"-0.2": 3.92, "-0.1": 2.7, "+0.1": 3.9, "+0.2": 4.87}, "conductivity_over_the_bulk's_if_all_states_had_one_lifetime": 1.03}}, "density_of_states_at_the_chemical_potential_per_eV_and_atom_of_the_conductor": 0.305, "the_bulk's_density_of_states": 0.3, "work_function_eV": 4.63, "excess_energy_eV_per_atom": 0.169, "excess_energy_per_nominal_surface_J_m2": 1.86}, "PBEsol+SOC": {"lengths_scaled_by": 0.9957, "ballistic_conductance_along": {"[010]": {"in_quanta_of_2e2_over_h_per_nm_of_width": 9.79, "per_area_of_the_cross_section_per_fOhm_m2": 0.398, "the_bulk's_per_fOhm_m2": 0.375, "over_the_bulk's": 1.06, "quanta_with_the_chemical_potential_shifted_by_eV": {"-0.2": 8.69, "-0.1": 7.17, "+0.1": 12.5, "+0.2": 14.6}, "conductivity_over_the_bulk's_if_all_states_had_one_lifetime": 0.98}, "[100]": {"in_quanta_of_2e2_over_h_per_nm_of_width": 2.68, "per_area_of_the_cross_section_per_fOhm_m2": 0.109, "the_bulk's_per_fOhm_m2": 0.118, "over_the_bulk's": 0.924, "quanta_with_the_chemical_potential_shifted_by_eV": {"-0.2": 3.76, "-0.1": 2.33, "+0.1": 3.61, "+0.2": 4.57}, "conductivity_over_the_bulk's_if_all_states_had_one_lifetime": 0.819}}, "density_of_states_at_the_chemical_potential_per_eV_and_atom_of_the_conductor": 0.293, "the_bulk's_density_of_states": 0.286}}, "agreement_on_the_conductance_per_area": {"[010]": {"range_across_methods_as_percent_of_their_mean": 2, "it_is": "above the bulk's in every method"}, "[100]": {"range_across_methods_as_percent_of_their_mean": 12, "it_is": "above the bulk's in some methods, and below it in others"}}, "inside_the_film": {"about": "In r²SCAN. The shares of the conductance along [010] weigh each state by its projections on the atoms' spheres, which favour d orbitals.", "layers": 24, "spacings_of_the_top_layers_in_the_bulk_and_here_A": [[0.93, 0.797], [0.606, 0.521], [0.93, 0.967]], "percent_of_the_conductance_by_layer_from_the_top": [["Si", 3.0], ["Rh", 6.7], ["Rh", 9.3], ["Si", 1.3], ["Si", 1.3], ["Rh", 6.5], ["Rh", 8.2], ["Si", 0.8], ["Si", 0.7], ["Rh", 5.9], ["Rh", 5.9], ["Si", 0.5], ["Si", 0.5], ["Rh", 5.9], ["Rh", 5.9], ["Si", 0.7], ["Si", 0.8], ["Rh", 8.2], ["Rh", 6.5], ["Si", 1.3], ["Si", 1.3], ["Rh", 9.3], ["Rh", 6.7], ["Si", 3.0]]}, "structure_in_r²SCAN": {"repeat_A": [[3.0909, 0.0, 0.0], [0.0, 5.5466, 0.0]], "currents'_directions": {"[010]": [1.0, 0.0, 0.0], "[100]": [0.0, -1.0, 0.0]}, "atoms_A": [["Si", 2.318, -1.591, 7.703], ["Rh", 0.773, -0.01, 8.5], ["Rh", 0.773, -2.81, 9.021], ["Si", 2.318, 1.031, 9.988], ["Si", 0.773, -1.042, 10.681], ["Rh", 2.318, -2.75, 11.612], ["Rh", 2.318, 0.015, 12.214], ["Si", 0.773, -3.795, 13.147], ["Si", 2.318, -1.745, 13.881], ["Rh", 0.773, -0.004, 14.8], ["Rh", 0.773, -2.78, 15.401], ["Si", 2.318, 1.018, 16.339], ["Si", 0.773, -1.018, 17.061], ["Rh", 2.318, -2.766, 17.999], ["Rh", 2.318, 0.004, 18.6], ["Si", 0.773, -3.802, 19.519], ["Si", 2.318, -1.751, 20.253], ["Rh", 0.773, -0.015, 21.186], ["Rh", 0.773, -2.797, 21.788], ["Si", 2.318, 1.042, 22.719], ["Si", 0.773, -1.031, 23.412], ["Rh", 2.318, -2.737, 24.379], ["Rh", 2.318, 0.01, 24.9], ["Si", 0.773, -3.956, 25.697]]}, "run_times": ["r²SCAN relaxation of a bulk crystal, in VASP, 2 runs (8 atoms): 137 to 360 s each on 16 vCPUs (AMD EPYC).", "r²SCAN bands of a bulk crystal, in VASP (8 atoms): 3,902 s on 32 vCPUs (AMD EPYC).", "PBEsol relaxation of a bulk crystal, in VASP, 2 runs (8 atoms): 53 to 428 s each on 16 vCPUs (AMD EPYC).", "PBEsol bands of a bulk crystal, in VASP (8 atoms): 1,360 s on 32 vCPUs (Intel Xeon).", "RPBE relaxation of a bulk crystal, in VASP, 2 runs (8 atoms): 86 to 319 s each on 16 vCPUs (AMD EPYC).", "RPBE bands of a bulk crystal, in VASP (8 atoms): 1,220 s on 32 vCPUs (AMD EPYC).", "PBEsol bands with spin–orbit coupling of a bulk crystal, in VASP (8 atoms): 7,324 s on 32 vCPUs (Intel Xeon).", "PBEsol relaxation of a film, in VASP, 2 runs (24 atoms): 831 to 897 s each on 32 vCPUs (AMD EPYC, Intel Xeon).", "r²SCAN relaxation of a film, in VASP (24 atoms): 1,405 s on 32 vCPUs (AMD EPYC).", "r²SCAN single point of a film, in VASP, 2 runs (24 atoms): 1,060 to 1,615 s each on 32 vCPUs (AMD EPYC).", "r²SCAN bands of a film, in VASP (24 atoms): 9,014 s on 32 vCPUs (AMD EPYC).", "r²SCAN single point of a bulk crystal, in VASP (8 atoms): 351 s on 16 vCPUs (Intel Xeon).", "PBEsol bands of a film, in VASP (24 atoms): 3,814 s on 32 vCPUs (AMD EPYC).", "PBEsol single point of a bulk crystal, in VASP (8 atoms): 251 s on 16 vCPUs (AMD EPYC).", "RPBE bands of a film, in VASP (24 atoms): 2,973 s on 32 vCPUs (Intel Xeon).", "RPBE single point of a bulk crystal, in VASP (8 atoms): 176 s on 16 vCPUs (AMD EPYC).", "PBEsol bands with spin–orbit coupling of a film, in VASP (24 atoms): 14,200 s on 32 vCPUs (AMD EPYC)."]}